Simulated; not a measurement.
{"formula": "SrTiO3", "space_group": "Pm-3m", "property": "a dopant's or impurity's charge states, levels and formation energy", "of": {"defect": "Gd on Ti's site"}, "series": ["Guests on Ti's site in SrTiO3 (Pm-3m)", "Gd on Ti's site in different crystals"], "results": {"r²SCAN": {"method": {"name": "r²SCAN supercell at one k-point, searched from several starting structures in PBEsol, corrected for its size, and set against HSE06's band edges, with the energies of the states that are stable or nearly so from a larger supercell of 130 atoms, with the 4f electrons of Gd held in the core, as many as Gd³⁺ has", "program": "VASP 6.6.1 for the supercells and the alignment of the band edges, and our DFT code for the host's permittivities, gap in HSE06 and competing phases, with our own scripts for the search, the relaxations and the size correction", "known_error": "As it's run here, 23 levels of single acceptors were 0.20 eV from measured ones on average, or 48% of their mean depth, and mostly too deep. It gave no value for 1 more, which may be the harder ones. The tests of the method as it's run here weren't blind: the calculation, and our rules for which values count, were refined after results on those cases had been seen, though nothing was fitted to them. With earlier builds and no larger supercell, a blind test missed our pass mark on 15 acceptors, whose depths were 0.20 eV from measured ones on average (75% of the mean depth), and mostly too large. Any level at which the 4f shell of Gd gains or loses an electron is missing, and so is any charge that needs one. Formation energies were checked only for 8 interstitial 3d metals in Si, and were 0.43 eV (16%) from measured ones on average, and mostly too low.", "formation_energies": "They are VASP's, all raised by 0.43 eV, which is our DFT code's difference from it on single points at a charge of −1, each with its own elements. That is because VASP's PAW files here are lighter. At a charge of +1 the shifted energy still lies about 0.12 eV above our DFT code's. The codes' difference can change with the guest's valence and bonds, so at another charge most of that shift may not apply."}, "values": {"host_band_gap_in_HSE06_eV": 3.33, "stable_charges": [1, -1], "transition_levels": [{"charges": "+1/-1", "above_valence_band_eV": 0.57, "below_conduction_band_eV": 2.76}], "formation_energy_with_fermi_level_at_valence_band_top_eV": {"+1": 2.3, "-1": 3.43}, "formation_energy_with_fermi_level_in_mid_gap_eV": 1.77, "growth_for_these_energies": {"favours_the_defect": "most", "chemical_potentials_from_elements_at_0_K_eV": {"Gd": -7.72, "Ti": -8.87}, "in_equilibrium_with": ["O₂ gas at 1000 K and 1 bar", "solid Sr₄Ti₃O₁₀ from the Materials Project", "solid Gd₂O₃ from the Materials Project"]}, "further_charges_may_be_stable": true}, "bader_charges": {"method": "Bader's partition of r²SCAN's density in our DFT code, on VASP's structures and spins, in units of e. They are usually much smaller than formal charges.", "by_the_cell's_charge": {"+1": {"guest": 2.13, "atom_that_it_replaces": 2.34, "nearest_neighbours": [{"element": "O", "count": 6, "mean_charge": -1.23, "in_the_perfect_crystal": -1.32}]}, "−1": {"guest": 2.11, "atom_that_it_replaces": 2.34, "nearest_neighbours": [{"element": "O", "count": 6, "mean_charge": -1.33, "in_the_perfect_crystal": -1.32}]}}}, "second_code": {"method": "Our DFT code repeated the stable states in r²SCAN as single points on VASP's structures and spins, with its own PAW files and its own energies of the elements. It then searched each for a lower electronic state, with the spin free and the atoms held. The structures, the band edges, any change in a larger supercell and any hydrogen-like estimate are taken from the first calculation, so those aren't checked.", "levels_above_valence_band": {"(+1/−1)": {"VASP_eV": 0.57, "dft_eV": 0.63, "difference_as_percent_of_the_gap": 1.8}}, "formation_energy_from_the_elements_in_mid_gap": {"VASP_eV": 2.49, "dft_eV": 2.92, "difference_as_percent": 17.2}, "search_by_charge": {"+1": "It found no state more than 0.05 eV lower.", "−1": "It found no state more than 0.05 eV lower."}}}, "HSE06": {"method": {"name": "HSE06 supercell at one k-point, with the atoms relaxed from where r²SCAN left them after a search in PBEsol, and corrected for its size, with r²SCAN's changes of energy in a larger supercell of 130 atoms, with the 4f electrons of Gd held in the core, as many as Gd³⁺ has", "program": "Our DFT code, after the semilocal runs in VASP 6.6.1, with our own scripts for the search, the relaxations and the size correction", "known_error": "As it's run here, 22 levels of single acceptors were 0.12 eV from measured ones on average, or 29% of their mean depth. It gave no value for 2 more, which may be the harder ones. The tests of the method as it's run here weren't blind: the calculation, and our rules for which values count, were refined after results on those cases had been seen, though nothing was fitted to them. Any level at which the 4f shell of Gd gains or loses an electron is missing, and so is any charge that needs one."}, "values": {"host_band_gap_eV": 3.33, "stable_charges": [1, -1], "transition_levels": [{"charges": "+1/-1", "above_valence_band_eV": 0.68, "below_conduction_band_eV": 2.65}], "further_charges_may_be_stable": true}}, "DD-RSH-CAM": {"method": {"name": "DD-RSH-CAM supercell at one k-point, with the atoms relaxed from where r²SCAN left them after a search in PBEsol, and corrected for its size, with r²SCAN's changes of energy in a larger supercell of 130 atoms, with the 4f electrons of Gd held in the core, as many as Gd³⁺ has", "program": "Our DFT code, after the semilocal runs in VASP 6.6.1, with our own scripts for the search, the relaxations and the size correction", "known_error": "As it's run here, 20 levels of single acceptors were 0.53 eV from measured ones on average, or 122% of their mean depth, and mostly too deep. We count that as a miss. It gave no value for 4 more, which may be the harder ones. The tests of the method as it's run here weren't blind: the calculation, and our rules for which values count, were refined after results on those cases had been seen, though nothing was fitted to them. Any level at which the 4f shell of Gd gains or loses an electron is missing, and so is any charge that needs one."}, "values": {"host_band_gap_eV": 4.27, "stable_charges": [1, -1], "transition_levels": [{"charges": "+1/-1", "above_valence_band_eV": 1.19, "below_conduction_band_eV": 3.08}], "further_charges_may_be_stable": true}}}, "formation_energy_from_the_elements_in_mid_gap": {"about": "The guest comes from its element at 0 K, and any atom that it replaces returns to its own, so no compound limits their chemical potentials. The Fermi level is in the middle of HSE06's gap, and each method has its own lowest charge there. The elements have r²SCAN's structures and magnetic orders in each method, but for weak moments and moves worth under 0.05 eV, and any change that r²SCAN found in a larger supercell is added in each. Unless it's noted otherwise, the r²SCAN and rev-vdW-DF2 values are VASP's, shifted by our DFT code's difference from it on single points in r²SCAN. The HSE06 value comes from the same code and supercells as its levels, with no dispersion forces. The rev-vdW-DF2 value comes from single points in VASP on r²SCAN's structures and spins, at each charge within 0.5 eV of the lowest in r²SCAN. HSE06's and rev-vdW-DF2's formation energies haven't been checked against measurements. HSE06's value rests on elemental Ti, and a hybrid is poorly suited to a metal with partly filled d bands. The shift of VASP's values is 0.43 eV upwards. The 4f electrons of Gd are held in the core, in the metal too, which may move all these values alike by some tenths of an eV.", "r²SCAN": {"program": "VASP, shifted towards our DFT code", "charge": -1, "energy_eV": 2.92}, "HSE06": {"program": "our DFT code", "charge": -1, "energy_eV": 2.8, "by_charge_with_fermi_level_at_valence_band_top_eV": {"+1": 3.1, "−1": 4.47}}, "rev-vdW-DF2": {"program": "VASP, shifted towards our DFT code", "charge": -1, "energy_eV": 2.85}, "agreement": {"on_the_sign": "they agree", "spread_eV": 0.12, "spread_as_percent_of_the_mean_size": 4}}, "explaining_quantities": {"about": "These are for the first supercell, and the charges that came out stable, except those whose energy is only an estimate. Each functional relaxes from the last one's structure, and stops once it's predicted to gain under 8 meV more (16 in r²SCAN, after its first step), so distances may be a few hundredths of an Å off its own minimum, or still the last one's. One k-point can split bonds that should be equal, by as much as 6% for a soft centre in a narrow gap, and so a splitting of that size doesn't show a real distortion. A guest's move off its site may be false too. Orbitals are Kohn–Sham ones at the supercell's one k-point, which misses the band edges, and count from that functional's own valence-band top with no correction for the cell's charge, so they aren't transition levels. The nearest atoms needn't all be bonded.", "host_band_edges_on_r²SCAN's_structure_with_the_mean_potentials_aligned": {"r²SCAN": {"valence_band_top_eV": 0.0, "conduction_band_bottom_eV": 2.24}, "HSE06": {"valence_band_top_eV": -0.7, "conduction_band_bottom_eV": 2.63}}, "r²SCAN": {"moments_and_shares": "within VASP's atomic spheres", "nearest_atoms_of_the_replaced_atom_Å": {"O": [1.95, 1.95, 1.95, 1.95, 1.95, 1.95]}, "by_charge": {"+1": {"nearest_atoms_Å": {"O": [2.14, 2.15, 2.18, 2.18, 2.38]}, "guest_off_its_site_Å": 0.19, "largest_move_of_a_host_atom_Å": 1.08, "the_cell's_moment_μB": 0, "highest_filled_orbital": {"eV": -0.38, "percent_on_the_guest": 0}, "lowest_empty_orbital": {"eV": 2.73, "percent_on_the_guest": 3}}, "-1": {"nearest_atoms_Å": {"O": [2.15, 2.15]}, "guest_off_its_site_Å": 0.0, "largest_move_of_a_host_atom_Å": 0.41, "the_cell's_moment_μB": 0, "highest_filled_orbital": {"eV": -0.38, "percent_on_the_guest": 1}, "lowest_empty_orbital": {"eV": 2.76, "percent_on_the_guest": 1}}}}, "HSE06": {"moments_and_shares": "Hirshfeld's and Voronoi's, in our DFT code", "nearest_atoms_of_the_replaced_atom_Å": {"O": [1.95, 1.95, 1.95, 1.95, 1.95, 1.95]}, "by_charge": {"+1": {"nearest_atoms_Å": {"O": [2.18, 2.19, 2.19, 2.39]}, "guest_off_its_site_Å": 0.19, "largest_move_of_a_host_atom_Å": 1.09, "the_cell's_moment_μB": 0, "highest_filled_orbital": {"eV": -0.41, "percent_on_the_guest": 0}, "lowest_empty_orbital": {"eV": 3.96, "percent_on_the_guest": 1}}, "-1": {"nearest_atoms_Å": {"O": [2.17, 2.17, 2.17, 2.17, 2.18, 2.17]}, "guest_off_its_site_Å": 0.0, "largest_move_of_a_host_atom_Å": 0.41, "the_cell's_moment_μB": 0, "highest_filled_orbital": {"eV": -0.41, "percent_on_the_guest": 0}, "lowest_empty_orbital": {"eV": 3.91, "percent_on_the_guest": 1}}}}, "DD-RSH-CAM": {"moments_and_shares": "Hirshfeld's and Voronoi's, in our DFT code", "nearest_atoms_of_the_replaced_atom_Å": {"O": [1.95, 1.95, 1.95, 1.95, 1.95, 1.95]}, "by_charge": {"+1": {"nearest_atoms_Å": {"O": [2.17, 2.18, 2.19, 2.2, 2.43]}, "guest_off_its_site_Å": 0.16, "largest_move_of_a_host_atom_Å": 1.09, "the_cell's_moment_μB": 0, "highest_filled_orbital": {"eV": -0.41, "percent_on_the_guest": 0}, "lowest_empty_orbital": {"eV": 4.9, "percent_on_the_guest": 1}}, "-1": {"nearest_atoms_Å": {"O": [2.18, 2.18, 2.18, 2.18, 2.18, 2.18]}, "guest_off_its_site_Å": 0.0, "largest_move_of_a_host_atom_Å": 0.39, "the_cell's_moment_μB": 0, "highest_filled_orbital": {"eV": -0.41, "percent_on_the_guest": 0}, "lowest_empty_orbital": {"eV": 4.87, "percent_on_the_guest": 1}}}}}, "structure": {"host": {"relaxed_in": "r²SCAN", "relaxed_by": "our DFT code", "cell": {"a": 3.907}, "sites": [["Sr", "1a", 0, 0, 0], ["Ti", "1b", 0.5, 0.5, 0.5], ["O", "3c", 0, 0.5, 0.5]], "starting_structure": "a measured one from the Crystallography Open Database"}, "defect_in_r²SCAN": {"supercell_vectors_Å": [[3.907, 7.813, 3.907], [3.907, 3.907, -7.813], [-3.907, 7.813, -3.907]], "the_16_nearest_atoms_from_the_guest_by_charge_Å": {"+1": [["O", 0.34, 2.09, 0.37], ["O", 0.2, 0.22, -2.13], ["O", 0.0, -0.41, 2.12], ["O", -0.07, -2.16, -0.28], ["O", 2.18, -0.16, 0.04], ["O", -2.19, 0.92, -0.12], ["Sr", -1.8, 2.03, 2.09], ["Sr", 2.09, 1.92, -1.94], ["Sr", -1.76, 1.99, -2.26], ["Sr", 2.09, -2.03, -1.93], ["Sr", 2.18, 1.86, 1.99], ["Sr", -1.78, -2.21, 2.06], ["Sr", -1.85, -2.11, -2.11], ["Sr", 2.17, -2.02, 1.92], ["Ti", 0.12, 3.85, -0.05], ["O", -3.43, 1.76, -0.23]], "-1": [["O", 0.28, 0.24, -2.12], ["O", 0.25, -2.13, -0.23], ["O", -2.13, -0.24, -0.26], ["O", -0.28, -0.25, 2.13], ["O", 2.13, 0.23, 0.29], ["O", -0.22, 2.13, 0.28], ["Sr", 1.98, -1.98, 1.97], ["Sr", -1.99, 1.98, -1.97], ["Sr", -2.01, -2.02, 1.95], ["Sr", -1.98, -2.0, -2.02], ["Sr", 2.0, -1.98, -2.02], ["Sr", 1.96, 2.02, 2.02], ["Sr", 2.01, 2.03, -1.96], ["Sr", -2.02, 1.98, 2.02], ["Ti", -0.01, 0.01, 3.92], ["Ti", 0.0, 0.0, -3.92]]}}}, "notes": {"on all the methods": ["The perfect crystal gains by a distortion that a defect or a carrier set off in another calculation, so it is probably unstable at 0 K. These numbers count from the undistorted form, and a state whose cell has taken up that distortion comes out too low.", "Charges from +1 to −1 were calculated, in a supercell of 60 atoms whose images lie 9.6 Å apart. There, at one mean-value k-point, away from Γ, VASP relaxed 33 defect structures with PBEsol, and then, with r²SCAN, the best at each charge that the defect held. A relaxation stops, often at its first step in the second functional, once it is predicted to gain under 4 meV more in the first or 8 meV in the second (16 after its first step), and that gain is counted. One that runs out of steps may have up to 50 meV left. The size correction (after Kumagai and Oba) uses a static permittivity taken as over 200. In our DFT code's perturbation theory with r²SCAN a polar vibration is imaginary, at 91i cm⁻¹, so the crystal has no static permittivity of its own, and that vibration is taken as real and very soft. Of the structures in PBEsol, 16 began from random distortions, at charges of +1 and −1, and twelve of these came to no usable end. Where PBEsol left other forms near the best there, the lowest few were relaxed in r²SCAN too. Last, at +1, five in PBEsol began with two of the host's O atoms joined, which led to a lower state at a charge of +1. That stage, with its finds carried to nearby charges, lowered the first supercell's own state by 0.98 eV at +1.", "The 4f electrons of Gd are held in the core, so any band edge, level or trapping that they would bring is left out.", "The search didn't go past a charge of +1, at which two O are bonded to each other. Such a state can often take a further hole, so a higher charge may be stable.", "This Gd has no valence electron left to give once the defect's charge is −1, so at +1 the further holes are on the host's atoms.", "Only the nearest neighbours are listed, so longer bonds may be left out.", "Every value leaves out spin–orbit coupling, which in r²SCAN narrows the host's gap by 0.02 eV (1%).", "The host was relaxed with its symmetry kept. On a coarser k-mesh that both codes took, VASP's gap with the supercell's PAW files differs from our DFT code's in HSE06 by −0.077 eV (−2.3%), and in DD-RSH-CAM by −0.089 eV (−2.1%). The conduction-band bottom is set by our DFT code's gap, so depths below it from VASP's cells would change by as much against VASP's own.", "DD-RSH-CAM's share of exact exchange comes from the electronic permittivity in r²SCAN, and wasn't made self-consistent. Fitted to the screening in the random-phase approximation on r²SCAN's bands, its inverse range is 1.43 Å⁻¹.", "The search can still miss a lower structure. In 91 settled defects of a random sample, twelve further random starting structures at each charge that they held lowered the least energy at some Fermi level by over 0.1 eV in 11, in r²SCAN's first supercell. The median of those falls was 0.4 eV (17% of the gap), and the largest 1.9 eV. Counting unstable charges too, 27 of 424 states fell by over 0.1 eV. This record's values include no such further random structures.", "To scale any error here, 0.1 eV is 3% of this crystal's gap in HSE06. The tests and other runs of ours that the methods' notes cite mostly used earlier builds of the programs."], "on r²SCAN": ["Aligned by the mean electrostatic potential, HSE06's valence-band top lies 0.70 eV below r²SCAN's, and its conduction-band bottom 0.39 eV above r²SCAN's, whose gap is 2.24 eV with the supercell's settings. Unless it is said below, a deep level stays put while those edges move, so its depth changes by that edge's shift.", "With r²SCAN, VASP also relaxed the states that are stable or nearly so in a larger supercell, of 130 atoms whose images lie 12.4 Å apart, and corrected them likewise. That changed their energies by −0.25 eV at +1, −0.25 eV at 0 with the hole trapped and −0.18 eV at −1. The results include those changes, while the structures and the relaxation that follows a capture are the first cell's. Any other charge takes the change of the nearest one that was repeated without a trapped carrier. Counting from the valence-band top, the first cell alone gave (+1/−1) at 0.53 eV. A still larger cell might move the formation energy by up to as much again, either way.", "The level (+1/−1) takes more than one electron at once (negative U), and there the charge 0 lies 0.18 eV higher with its hole self-trapped (and its self-interaction taken out).", "At a charge of +1, it has 6 O at 2.14 to 2.38 Å, where Ti had 6 O at 1.95 Å, and one O atom has moved 1.1 Å off its site, and two O have formed a bond of 1.50 Å.", "The following capture's numbers are only for information, and aren't settled, since one of its two states is never stable. At a charge of 0 the defect can capture an electron from the conduction-band bottom, which frees 2.94 eV. The atoms then move, by 3.1 amu^½ Å in mass-weighted distance, and give 1.25 eV to phonons, so the emission peaks at 1.69 eV. Of that relaxation, 0.33 eV is the correction for the cell's size, mostly for the ions' polarisation beyond it. The motion and its forces are only those within the cell. By the forces that set off that motion, the phonons' mean energy is 59 meV, and so the Huang–Rhys factor is 21. That makes the band 0.64 eV wide at half its height in the cold, and 0.71 eV at 300 K. The two states' parabolas cross 0.57 eV up, which is the classical barrier to capture without light. Any error in HSE06's gap passes into these energies. This capture is at the level (0/−1), 0.39 eV above the valence-band top and 2.94 eV below the conduction-band bottom. That isn't among the levels above, since the state at a charge of 0 misses being stable by 0.18 eV where it comes nearest. In that state the hole traps itself. It is shared by two O, which close from 2.63 to 2.30 Å and hold 51% and 23% of its orbital.", "With the Fermi level at the valence-band top, the formation energy is 3.04 eV at a charge of 0. By these runs that charge is never stable.", "O₂ is taken as no richer than at 1000 K and 1 bar, and all else is at 0 K.", "In such a compound of Ti, HSE06's gap may be too wide as well as too narrow, and the levels' depths err with it. The edges' error also passes into the formation energies of charged states, and of those with a shallow or localised carrier.", "The chemical potentials rest on energies at 0 K in r²SCAN, by our DFT code, of the elements, the host and any competing phases, each relaxed within its symmetry and searched for lower magnetic states in small cells. Those phases were picked from lists of known and predicted crystals by earlier calculations and learned potentials' estimates, so one may have been missed. Unmeasured cells that seem to be only the host with a little of the guest weren't counted.", "In our DFT code's runs too the 4f electrons of Gd were held in the core, which can put a potential that is counted from the metal some tenths of an eV off.", "Between the charges +1 and −1 this Gd's Bader charge changes by only 0.02 e, so the carriers that make that difference probably lie mostly on the host's atoms."], "on HSE06": ["Our DFT code then relaxed the perfect cell and three of the defect's structures in HSE06, on the same lattice. The perfect cell's atoms hardly moved. The valence-band top is the perfect cell's highest level, moved by HSE06's step from its k-point to the true top, and the gap of 3.3 eV is HSE06's by our DFT code.", "At each structure's end our DFT code searched for a lower electronic state, with the net spin free. The atoms were held in that search, so it can miss a state that is lower only once they have moved. For the states that count it found none more than 0.03 eV lower.", "With r²SCAN, VASP also relaxed the states that are stable or nearly so in a larger supercell, of 130 atoms whose images lie 12.4 Å apart, and corrected them likewise. That changed their energies by −0.25 eV at +1, −0.25 eV at 0 and −0.18 eV at −1. HSE06 wasn't run in that cell, and its energies at those charges are given the same changes. Any other charge takes the change of the nearest one that was repeated without a trapped carrier. Where its own hole is spread and not trapped, that state takes the change of the one without it.", "As the Fermi level rises through the gap, the defect's charge goes from +1 to −1. (+1/−1) lies 0.68 eV above the valence-band top and 2.65 eV below the conduction-band bottom. It takes more than one electron at once (negative U), and there the charge 0 lies 0.34 eV higher.", "Counting from the valence-band top, the study from r²SCAN's energies, in the same gap, has (+1/−1) at 0.57 eV.", "At a charge of −1, it has 6 O at 2.17 Å, where Ti had 6 O at 1.95 Å.", "The defect's own relaxation in HSE06 gained 0.10 eV at +1, 0.07 eV at 0 and 0.05 eV at −1.", "The following capture's numbers are only for information, and aren't settled, since one of its two states isn't counted as stable. At a charge of 0 the defect can capture an electron from the conduction-band bottom, which frees 2.98 eV. The atoms then move, by 3.4 amu^½ Å in mass-weighted distance, and give 1.38 eV to phonons, so the emission peaks at 1.60 eV. Of that relaxation, 0.24 eV is the correction for the cell's size, mostly for the ions' polarisation beyond it. The motion and its forces are only those within the cell. By the forces that set off that motion, the phonons' mean energy is 61 meV, and so the Huang–Rhys factor is 23. That makes the band 0.68 eV wide at half its height in the cold, and 0.75 eV at 300 K. The two states' parabolas cross 0.46 eV up, which is the classical barrier to capture without light. Any error in HSE06's gap passes into these energies. This capture is at the level (0/−1), 0.35 eV above the valence-band top and 2.98 eV below the conduction-band bottom. That isn't among the levels above, since the state at a charge of 0 misses being stable by 0.34 eV where it comes nearest. In that state, with one unpaired electron and 84% of the atoms' spin on two O, it has 6 O at 2.15 to 2.21 Å, where Ti had 6 O at 1.95 Å.", "In such a compound of Ti, HSE06's gap may be too wide as well as too narrow, and the levels' depths err with it."], "on DD-RSH-CAM": ["Our DFT code then relaxed the perfect cell and three of the defect's structures in DD-RSH-CAM, on the same lattice. The perfect cell's atoms hardly moved. The valence-band top is the perfect cell's highest level, moved by DD-RSH-CAM's step from its k-point to the true top, and the gap of 4.3 eV is DD-RSH-CAM's by our DFT code. DD-RSH-CAM's share of exact exchange falls from 100% at short range to 18% at long range, which is the inverse of the crystal's electronic permittivity, and is half way between at 0.3 Å. Where a band edge is made of d levels whose shell isn't full, DD-RSH-CAM's gap can be far too wide: by 1 to 3 eV in the monoxides from MnO to NiO (Liu et al., 2020, J. Phys.: Condens. Matter 32, 015502). In our tests it is 0.7 eV too wide in TiO₂, whose shell is empty, and in LiCoO₂, whose cobalt has no moment, it is 6.5 eV where HSE06 gives 4.2.", "At each structure's end our DFT code searched for a lower electronic state, with the net spin free. The atoms were held in that search, so it can miss a state that is lower only once they have moved. For the states that count it found none more than 0.03 eV lower.", "With r²SCAN, VASP also relaxed the states that are stable or nearly so in a larger supercell, of 130 atoms whose images lie 12.4 Å apart, and corrected them likewise. That changed their energies by −0.25 eV at +1, −0.25 eV at 0 and −0.18 eV at −1. DD-RSH-CAM wasn't run in that cell, and its energies at those charges are given the same changes. Any other charge takes the change of the nearest one that was repeated without a trapped carrier. Where its own hole is spread and not trapped, that state takes the change of the one without it.", "As the Fermi level rises through the gap, the defect's charge goes from +1 to −1. (+1/−1) lies 1.19 eV above the valence-band top and 3.08 eV below the conduction-band bottom. It takes more than one electron at once (negative U), and there the charge 0 lies 0.20 eV higher.", "Counting from the valence-band top, the study from r²SCAN's energies, in HSE06's gap of 3.3 eV, has (+1/−1) at 0.57 eV. That puts (+1/−1) 2.76 eV below HSE06's conduction-band bottom.", "At a charge of −1, it has 6 O at 2.18 Å, where Ti had 6 O at 1.95 Å.", "The defect's own relaxation in DD-RSH-CAM gained 0.19 eV at +1, 0.17 eV at 0 and 0.12 eV at −1.", "The following capture's numbers are only for information, and aren't settled, since one of its two states isn't counted as stable. At a charge of 0 the defect can capture an electron from the conduction-band bottom, which frees 3.28 eV. The atoms then move, by 3.3 amu^½ Å in mass-weighted distance, and give 1.39 eV to phonons, so the emission peaks at 1.88 eV. Of that relaxation, 0.20 eV is the correction for the cell's size, mostly for the ions' polarisation beyond it. The motion and its forces are only those within the cell. By the forces that set off that motion, the phonons' mean energy is 61 meV, and so the Huang–Rhys factor is 23. That makes the band 0.69 eV wide at half its height in the cold, and 0.75 eV at 300 K. The two states' parabolas cross 0.64 eV up, which is the classical barrier to capture without light. Any error in DD-RSH-CAM's gap passes into these energies. This capture is at the level (0/−1), 0.99 eV above the valence-band top and 3.28 eV below the conduction-band bottom. That isn't among the levels above, since the state at a charge of 0 misses being stable by 0.20 eV where it comes nearest. In that state, with one unpaired electron and 69% of the atoms' spin on one O, it has 6 O at 2.18 to 2.22 Å, where Ti had 6 O at 1.95 Å."]}, "run_times": ["HSE06 single point, with a search for lower states, in our DFT code, 2 runs (60 atoms): 190 to 207 s each on 8 vCPUs (AMD EPYC, Intel Xeon).", "HSE06 relaxation, with a search for lower states, in our DFT code, 4 runs (60 atoms): 83 to 1,110 s each on 8 vCPUs (AMD EPYC, Intel Xeon).", "HSE06 band edges of the host in our DFT code (5 atoms): 6 s on 16 vCPUs (AMD EPYC).", "DD-RSH-CAM single point, with a search for lower states, in our DFT code, 2 runs (60 atoms): 207 to 386 s each on 8 vCPUs (AMD EPYC).", "DD-RSH-CAM relaxation, with a search for lower states, in our DFT code, 4 runs (60 atoms): 120 to 1,677 s each on 8 vCPUs (AMD EPYC, Intel Xeon).", "DD-RSH-CAM band edges of the host in our DFT code (5 atoms): 7 s on 16 vCPUs (AMD EPYC).", "HSE06 single point of a reference in our DFT code, 2 runs (2 atoms): 27 to 37 s each on 8 vCPUs (AMD EPYC).", "r²SCAN single point, with a search for lower states, in our DFT code, 3 runs (60 atoms): 29 to 43 s each on 8 vCPUs (AMD EPYC).", "r²SCAN single point of a reference in our DFT code, 2 runs (2 atoms): 6 s each on 8 vCPUs (AMD EPYC)."]}